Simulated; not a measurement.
{"formula": "TlGa2PaCl8", "space_group": "P2/m", "property": "band gap", "method": {"name": "HSE06, without phonons or spin–orbit coupling, but for the values that name the coupling", "program": "dft", "known_error": "In our three tests on gaps that end in an empty f level, HSE06 without spin–orbit coupling lay 0 to 1.1 eV above the measured optical gap."}, "notes": ["The change that spin–orbit coupling makes to the gap is from HSE06 made self-consistent with it.", "In our tests on five halides of Tl or Pb, HSE06's gap with the coupling was 0.4 to 1.0 eV narrower than the measured one.", "Coordinates of k are in the reciprocal axes of the conventional cell.", "The remaining notes are on the crystal's structure and ground state.", "Few compounds of Pa have been made, so a missing competing phase is likelier than usual."], "caution": "The crystal's structure or ground state is in some doubt; see the notes after the results.", "structure": {"cell": {"a": 7.187, "b": 9.231, "c": 5.884, "beta": 108.24}, "sites": [["Tl", "1a", 0, 0, 0], ["Ga", "2l", 0.5, 0.2094, 0.5], ["Pa", "1b", 0, 0.5, 0], ["Cl", "2m", 0.2689, 0, 0.5448], ["Cl", "2n", 0.2136, 0.5, 0.4314], ["Cl", "4o", 0.2262, 0.2964, 0.9412]], "relaxed_in": "r²SCAN+rVV10", "starting_structure": "a calculated one from the Alexandria database"}, "values": {"band_gap_eV": 2.15, "gap_type": "direct", "valence_top_at": "zone-boundary point k = (0.5, 0, −0.5)", "conduction_bottom_at": "zone-boundary point k = (0.5, 0, −0.5)", "least_direct_gap_eV": 2.15, "band_gap_with_spin_orbit_eV": 1.97, "gap_type_with_spin_orbit": "indirect, but nearly direct", "least_direct_gap_with_spin_orbit_eV": 1.98}, "ground_state": {"method": "r²SCAN+rVV10", "program": "dft", "energy_above_hull_meV_per_atom": 136, "band_gap_eV": 1.18, "band_gap_with_spin_orbit_eV": 1.02, "magnetic_order": "none"}, "notes_on_the_results": {"notes": ["The valence bands are as high at a point near k = (0.35, 0, −0.27), to within 0.01 eV.", "The remaining notes are on the crystal's structure and ground state.", "The crystal's relaxation moved far from the starting structure."]}, "run_times": {"this_property": ["HSE06 single point with band energies, 2 runs (12 atoms): 61 s (12 k-points, bands at 3 k-points) and 2.8 min (40 k-points, bands at 6 k-points) on 16 vCPUs (Intel Xeon).", "HSE06+SOC single point with band energies (12 atoms, 12 k-points, bands at 3 k-points): 15 min on 16 vCPUs (Intel Xeon).", "Together these used 5.0 vCPU-hours."]}}